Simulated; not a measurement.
{"formula": "Tl4SIF", "space_group": "P2_1/m", "property": "relaxed structure and formation energy", "method": {"name": "r²SCAN+rVV10", "program": "our DFT code"}, "notes": ["A learned potential took the relaxation's first steps, and DFT finished it. No distortion of lower symmetry was looked for, except any that an order of spins or orbitals brings, so the crystal may be unstable against one.", "The values with spin–orbit coupling rest on a further run, with no atom moved. All the others leave it out. In our tests on six compounds, our DFT code and VASP differed by 0.01 eV per atom on average in the coupling's effect on the formation energy.", "The hull is built from a list of measured and predicted phases of these elements, in the same method. Most of those were relaxed by a learned potential and then loosely by DFT, which in a few left the potential's cell as it was.", "Without spin–orbit coupling, which lowers free atoms of Tl, Pb, Bi and Po, the cohesive energy is too high.", "A label such as Tl1 counts that element's sites, in the structure's order.", "Our list of phases has no other structure of this formula, so none was compared.", "Without spin–orbit coupling, the gap in r²SCAN+rVV10 of a halide of Tl or Pb is typically about 10% too narrow.", "With spin–orbit coupling a gap in r²SCAN+rVV10 is usually too narrow, so it needn't be nearer the real one than the gap without."], "values": {"formation_energy_eV_per_atom": -0.888, "energy_above_hull_meV_per_atom": 42, "cohesive_energy_eV_per_atom": 3.01, "band_gap_eV": 1.4, "gap_is_direct": false, "least_direct_gap_eV": 1.69, "density_g_per_cm3": 7.97, "volume_Å3_per_atom": 29.63, "magnetic_order": "none", "formation_energy_with_spin_orbit_eV_per_atom": -0.807, "band_gap_with_spin_orbit_eV": 1.24, "least_direct_gap_with_spin_orbit_eV": 1.55, "dimensions_of_bonding": 3, "is_polar": false, "nearest_neighbours_Å": {"Tl–F": 2.45, "Tl–S": 2.79, "Tl–I": 3.42}, "neighbours": {"Tl1": "1 F at 2.52 Å, 1 S at 2.79 Å (F–Tl–S 86°) and 1 I at 3.50 Å [TlFSI, flat, with angles of 86, 91 and 177°]", "Tl2": "1 F at 2.45 Å, 4 I (1 at 3.42, 2 at 3.52 and 1 at 3.99 Å) and 2 Tl at 3.70 Å", "Tl3": "1 F at 2.53 Å, 2 S at 2.99 and 3.01 Å, 4 Tl at 3.31 to 3.70 Å and 2 I at 3.81 and 3.85 Å [1 more I at 4.31 Å]", "S": "5 Tl (1 at 2.79, 2 at 2.99 and 2 at 3.01 Å)", "I": "9 Tl at 3.42 to 3.99 Å", "F": "4 Tl (1 at 2.45, 1 at 2.52 and 2 at 2.53 Å)"}, "lowest_mixture_of_other_formulas": [{"formula": "Tl6SI4", "space_group": "P4/mnc", "share_of_atoms": 0.393, "formation_energy_eV_per_atom": -0.652, "structure_is_from": "the Materials Project"}, {"formula": "Tl2S", "space_group": "P3", "share_of_atoms": 0.321, "formation_energy_eV_per_atom": -0.418, "structure_is_from": "the Materials Project"}, {"formula": "TlF", "space_group": "Pbcm", "share_of_atoms": 0.286, "formation_energy_eV_per_atom": -1.889, "structure_is_from": "the Materials Project"}], "energy_above_that_mixture_meV_per_atom": 42}, "structure": {"cell": {"a": 6.426, "b": 6.881, "c": 9.698, "beta": 104.66}, "sites": [["Tl", "2e", 0.1354, 0.25, 0.0581], ["Tl", "2e", 0.7672, 0.25, 0.6151], ["Tl", "4f", 0.3838, 0.5091, 0.7766], ["S", "2e", 0.6872, 0.25, 0.9798], ["I", "2e", 0.1415, 0.25, 0.4197], ["F", "2e", 0.113, 0.25, 0.7953]], "relaxed_in": "r²SCAN+rVV10", "before_relaxation": {"source": "a calculated one from the Alexandria database", "space_group": "P2_1/m", "cell": {"a": 6.658, "b": 7.169, "c": 10.161, "beta": 105.52}, "sites": [["Tl", "2e", 0.1173, 0.25, 0.0572], ["Tl", "2e", 0.7981, 0.25, 0.6053], ["Tl", "4f", 0.3891, 0.5068, 0.7887], ["S", "2e", 0.681, 0.25, 0.9812], ["I", "2e", 0.159, 0.25, 0.4214], ["F", "2e", 0.1193, 0.25, 0.8025]]}}, "notes_on_the_results": {"notes": ["Through its 1 S, 1 I and 1 F, Tl1 shares edges with 2 Tl, and corners with 11 Tl (Tl–F/I/S–Tl 82 to 143°). Through its 4 I and 1 F, Tl2 shares faces with 2 Tl, edges with 6 Tl, and corners with 17 Tl (Tl–I/F–Tl 56 to 155°). Through its 2 S, 2 I and 1 F, Tl3 shares faces with 2 Tl, edges with 5 Tl, and corners with 11 Tl (Tl–I/F/S–Tl 56 to 154°).", "The formation energy is relative to hcp Tl, orthorhombic S₈, solid I₂ and F₂ molecules.", "No moments survive from a start with parallel spins.", "The band gap is indirect, from a point near k = (0.5, 0.28, −0.48) to a point near k = (0.31, 0, −0.49). The least direct gap lies at the zone-boundary point k = (0.5, 0, −0.5). Here k is in the reciprocal axes of the conventional cell."], "on_the_method": {"known_error": "On compounds with a large volume per atom in our tests, it missed measured formation enthalpies by 0.06 eV per atom and volumes by 1.7% on average. Its competing phases and elements may have used any of our builds. Put on one zero, their energies agreed within 0.13 meV per atom in nine of ten, but about one magnetic run in fifty ended in another state."}}, "run_times": {"relaxation_and_ground_state": ["The learned potential PET-MAD, first guess at the structure, which DFT may not use (14 atoms): 13 s on 4 vCPUs (AMD EPYC).", "Our DFT code, r²SCAN+rVV10 single point, 2 runs (14 atoms): 15 s (18 k-points) and 38 s (24 k-points, spin-polarised) on 4 vCPUs (Intel Xeon).", "Our DFT code, r²SCAN+rVV10 relaxation, 2 runs (14 atoms): 13 s (90 k-points, 2 steps) and 17 s (24 k-points, 8 steps) on 16 vCPUs.", "Our DFT code, r²SCAN+rVV10 single point with band energies, 3 runs (14 atoms, 24 k-points): from 6 s (bands at 45 k-points) to 24 s (bands at 88 k-points) on 16 vCPUs, summing to 48 s.", "Our DFT code, r²SCAN+rVV10+SOC single point with band energies, 2 runs (14 atoms, 18 k-points): 16 s (bands at 15 k-points) and 17 s (with a search for the band edges over many further k-points) on 16 vCPUs (Intel Xeon).", "Together these used 34 vCPU-minutes."]}}